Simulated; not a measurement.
{"formula": "CsRb2BP2", "space_group": "C2/c", "property": "refractive index and optical absorption", "method": {"name": "r²SCAN+rVV10 by independent particles, moved to HSE06's gap, without excitons, local fields, phonons or spin–orbit coupling", "program": "dft", "known_error": "In our tests on 54 crystals with direct gaps over 1.2 eV, it missed the refractive index measured below the gap by 3% on average, while Abbe numbers were about a quarter too high, and absorption near the edge was often only half the measured."}, "notes": ["Local fields, which are strong in a molecule or a molecular ion, would lower the index most along its bonds, and can halve the birefringence.", "The onsets share the error of HSE06's gap. In our tests on 150 semiconductors to which it gave 1 to 4 eV, HSE06 missed the measured gap by 0.3 eV on average, and was up to about 1 eV too narrow in ionic ones.", "Coordinates of k are in the reciprocal axes of the conventional cell.", "The remaining notes are on the crystal's structure and ground state.", "The gap in r²SCAN+rVV10 is typically 20 to 30% too narrow, by our tests."], "caution": "Some of these results are doubtful; see the notes after them.", "structure": {"cell": {"a": 9.771, "b": 9.043, "c": 9.609, "beta": 110.28}, "sites": [["Cs", "4e", 0, 0.1633, 0.25], ["Rb", "8f", 0.2107, 0.4498, 0.9836], ["B", "4e", 0, 0.7769, 0.25], ["P", "8f", 0.1198, 0.225, 0.6478]], "relaxed_in": "r²SCAN+rVV10", "starting_structure": "a calculated one, made by putting other elements into a structure from the Materials Project or the Crystallography Open Database and relaxing it with the learned potential PET-OMat"}, "values": {"refractive_index_at_long_wavelengths": 2.16, "electronic_permittivity": 4.65, "refractive_index_at_589_nm": 2.39, "refractive_index_at_589_nm_by_polarisation": {"at 51° from c": 2.06, "along b": 2.07, "at 30° from a": 2.94}, "birefringence_at_long_wavelengths": 0.558, "birefringence_at_589_nm": 0.88, "abbe_number": null, "onset_of_direct_absorption_at_1_per_μm_eV": 2.77, "onset_above_band_gap_eV": 0.37, "onset_of_direct_absorption_at_10_per_μm_eV": 2.87, "direct_absorption_at_589_nm_per_μm": 0, "efficiency_of_an_ideal_solar_cell_0.5_μm_thick_by_direct_absorption_percent": 6.3}, "ground_state": {"method": "r²SCAN+rVV10", "program": "dft", "energy_above_hull_meV_per_atom": 1, "magnetic_order": "none"}, "notes_on_the_results": {"notes": ["Every transition is moved up by 0.42 eV, which makes the least direct gap 2.77 eV, as in HSE06. The band gap in HSE06 is 2.41 eV, and without phonons nothing is absorbed between the two.", "The transition across r²SCAN+rVV10's least direct gap, at a point near k = (0.58, 0, −0.45), is forbidden or nearly so: its Kane energy 2|p|²/m is under 0.01 eV. The first transition at that point whose mean Kane energy is 1 eV or more lies 0.10 eV higher.", "Some polarisation reaches 1 per μm at 2.77 eV, and at 3.01 eV all of them do, a spread of 0.24 eV. The first polarisation lies at 31° from a and the last at 51° from c, 90° apart.", "Up to 10 eV, the mean ε₂, smoothed by 0.1 eV, has peaks of 6.9 at 3.5 eV and 3.8 at 7.2 eV.", "The mean index rises by 0.2895 from 656 to 486 nm, for an Abbe number of 4.8, which doesn't count, since with phonons the crystal would absorb some of that light across its indirect gap.", "Sunlight (AM1.5G) offers 7.4 mA/cm² above the band gap of 2.41 eV, of which a film 500 nm thick on a mirror, with no reflection at its front, absorbs 3.3 by direct transitions. With only the radiative loss of a perfect absorber with that gap, a film's efficiency would be 6.3%. With so indirect a gap a real film also absorbs with a phonon's help, as silicon does, and could be far more efficient."]}, "run_times": {"this_property": ["HSE06 single point with band energies (12 atoms, 30 k-points, bands at 8 k-points): 11 s on 16 vCPUs (AMD EPYC).", "r²SCAN+rVV10 single point with independent-particle optics (12 atoms, 45 k-points, 109 bands, k·p interpolation between the k-points): 91 s on 4 vCPUs (Intel Xeon).", "r²SCAN+rVV10 single point with independent-particle optics (12 atoms, 45 k-points, 1 k-point for the optics, 24 empty bands): 35 s on 4 vCPUs (Intel Xeon).", "Together these used 11 vCPU-minutes."]}}